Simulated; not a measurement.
{"material": "TiPt₈ on GaSb(110)", "family": "metallic compounds on III–V and II–VI semiconductors", "design": {"semiconductor": "GaSb", "face": "(110)", "contact": "TiPt8"}, "name": "TiPt₈ on GaSb(110)", "semiconductor": "GaSb", "semiconductor_face": "(110)", "contact": "TiPt8", "contact_structure": "relaxed from COD 1522696", "contact_space_group": "I4/mmm", "spin": "none, so any magnetic order is left out", "terminating_element": null, "segregated_element": null, "method": "Periodic cells of alternating semiconductor and contact, each with two interfaces and its own orientation of the contact, which takes the strain. The learned potential PET-MAD chose each cell's endings and arrangement. Our DFT code then relaxed all but the semiconductor's middle in r²SCAN (PAW, 480 eV). A barrier joins r²SCAN's Fermi level to the bulk's HSE06 band edges through the electrostatic potential in that middle, with spin–orbit coupling in the valence edge. It and the interface energy are means of the cell's two interfaces. The interface energy is against the bulk semiconductor and the strained contact, whose strain energy is the learned potential's, at the chemical potentials given, which are in the middle of any range that is left free, and against the pure element for any added atoms. That with no reservoir has each cell at the potentials that favour it least, of those that the two crystals allow. A relaxation has settled once its forces are under 0.12 eV/Å and the next step promises under 0.03 eV, or once they are under 0.35 eV/Å and two steps have gained under 0.03 eV.", "check_against_measurements": {"summary": "This method failed its comparison with measurements on such contacts. Against 47 published barriers of cleanly laid contacts on III–V crystals, nearly all pure metals and two on an antimony-covered face, it was 0.30 eV off (root mean square), and 0.19 eV too low on average. The difference between two contacts on one crystal was 0.22 eV off, which is worse than the 0.17 eV of predicting none, though the difference between two semiconductors under one metal did beat that. These compounds, the ordered alloys and interface energies are unchecked. So these values are this method's, and aren't known to be a real contact's.", "properties": {}}, "notes": ["every interface is clean and at 0 K; the search lets the outer 3 to 4 Å of each crystal mix, which for a reactive metal can take up most or all of the contact, as that may be only 11 Å thick", "the search is short and can miss the lowest arrangement, and the barriers have no image lowering or band bending", "the k-mesh is shifted to leave out the zone's centre, so states at a band's very edge aren't sampled; a negative barrier means that the Fermi level lies in the band, and its size is rough", "VASP supplied the band edges' small steps from the k-mesh to the true extrema, and the spin–orbit shift"], "caution": "Some of these results are doubtful; see the notes after them.", "electron_barrier_eV": 0.52, "hole_barrier_eV": 0.01, "hse06_band_gap_eV": 0.54, "interface_energy_J_per_m2": -0.42, "interface_energy_with_no_reservoir_J_per_m2": -0.1, "values_are": "means over the cells", "cells_without_a_result": 0, "barrier_standard_error_eV": 0.1, "barrier_standard_error_is": "from the 0.14 eV by which such a contact's cells usually scatter", "chemical_potentials_against_the_elements_eV": {"Ga": -0.23, "Sb": -0.23, "Ti": -2.2, "Pt": -0.28}, "cells": [{"contact_face": "(100)", "contact_strains_percent": [4.6, 3.8], "area_angstrom2": 106.4, "formula": "Ga58Pt90Sb55Ti9", "electron_barrier_eV": 0.52, "hole_barrier_eV": 0.01, "interface_energy_J_per_m2": -0.36, "rough_electron_barriers_at_the_semiconductors_upper_and_lower_faces_from_the_field_in_its_middle_eV": [0.59, 0.45], "depth_of_the_deepest_atom_whose_bonding_differs_from_the_bulks_angstrom": 4.4, "k_mesh": [4, 2, 1], "largest_force_eV_per_angstrom": 0.064, "relaxation_settled": true, "thickest_mixed_layer_angstrom": 6.4, "contact_atoms": 99, "contact_atoms_over_3.6_angstrom_from_the_semiconductors": 35, "structure_from_the_learned_potential": {"lattice_angstrom": [[8.672, 0.0, 0.0], [0.0, 12.264, 0.0], [-1.068, 0.713, 42.919]], "species": ["Ti", "Ti", "Ti", "Pt", "Pt", "Pt", "Pt", "Pt", "Pt", "Ga", "Ga", "Sb", "Pt", "Pt", "Pt", "Pt", "Pt", "Sb", "Ga", "Pt", "Pt", "Ga", "Pt", "Pt", "Ga", "Ga", "Pt", "Pt", "Ga", "Sb", "Ga", "Pt", "Ga", "Ga", "Pt", "Pt", "Pt", "Pt", "Sb", "Sb", "Sb", "Ga", "Sb", "Pt", "Pt", "Ga", "Ga", "Sb", "Ga", "Sb", "Sb", "Sb", "Sb", "Sb", "Ga", "Sb", "Ga", "Sb", "Ga", "Ga", "Sb", "Sb", "Sb", "Sb", "Ga", "Ga", "Ga", "Ga", "Sb", "Sb", "Sb", "Sb", "Ga", "Ga", "Ga", "Ga", "Sb", "Sb", "Sb", "Sb", "Ga", "Ga", "Ga", "Ga", "Sb", "Sb", "Sb", "Sb", "Ga", "Ga", "Ga", "Ga", "Sb", "Sb", "Sb", "Sb", "Ga", "Ga", "Ga", "Ga", "Sb", "Sb", "Sb", "Sb", "Ga", "Ga", "Ga", "Ga", "Ga", "Sb", "Sb", "Sb", "Sb", "Ga", "Ga", "Ga", "Sb", "Ga", "Pt", "Ga", "Sb", "Ga", "Sb", "Sb", "Pt", "Sb", "Ga", "Pt", "Pt", "Ga", "Pt", "Pt", "Ga", "Ga", "Sb", "Ga", "Sb", "Sb", "Sb", "Pt", "Sb", "Pt", "Pt", "Pt", "Ga", "Pt", "Ga", "Pt", "Pt", "Pt", "Pt", "Pt", "Pt", "Sb", "Pt", "Ga", "Ga", "Sb", "Pt", "Pt", "Pt", "Pt", "Pt", "Pt", "Ti", "Ti", "Ti", "Pt", "Pt", "Pt", "Pt", "Pt", "Pt", "Pt", "Pt", "Pt", "Pt", "Pt", "Pt", "Pt", "Pt", "Pt", "Pt", "Pt", "Pt", "Ti", "Ti", "Ti", "Pt", "Pt", "Pt", "Pt", "Pt", "Pt", "Pt", "Pt", "Pt", "Pt", "Pt", "Pt", "Pt", "Pt", "Pt", "Pt", "Pt", "Pt", "Pt", "Pt", "Pt", "Pt", "Pt", "Pt"], "cartesian_positions_angstrom": [[7.49, 1.688, -17.508], [7.473, 10.115, -17.518], [7.506, 5.911, -17.48], [1.524, 9.944, -17.426], [1.62, 1.812, -17.413], [4.622, 1.742, -17.436], [1.54, 5.859, -17.515], [4.526, 5.87, -17.396], [4.553, 10.07, -17.297], [3.057, 12.125, -16.33], [5.5, 3.874, -16.12], [5.52, 7.913, -16.044], [6.169, 11.975, -16.069], [2.808, 7.84, -15.987], [8.028, 3.833, -15.853], [2.949, 3.978, -15.975], [0.317, 11.996, -15.906], [0.465, 8.851, -15.206], [1.162, 5.704, -15.075], [1.309, 2.175, -14.767], [4.784, 1.753, -14.722], [7.418, 1.473, -14.681], [7.587, 6.704, -14.766], [4.128, 11.09, -14.309], [6.632, 10.631, -14.048], [1.902, 12.179, -13.852], [6.251, 4.517, -13.69], [3.403, 6.023, -14.002], [3.396, 8.76, -13.779], [3.515, 3.495, -13.333], [8.651, 3.548, -13.09], [0.225, 10.497, -13.118], [5.602, 6.86, -13.0], [4.535, 0.4, -12.471], [6.437, 2.074, -12.387], [8.401, 5.865, -12.069], [5.363, 9.325, -12.281], [1.752, 1.915, -12.076], [7.805, 8.481, -11.529], [8.279, 0.418, -11.602], [2.252, 6.444, -11.69], [6.331, 4.443, -11.136], [2.049, 10.554, -10.988], [5.7, 7.05, -10.484], [3.435, 0.516, -10.291], [5.323, 2.15, -10.115], [3.589, 8.41, -10.171], [5.132, 10.737, -9.813], [2.031, 2.846, -9.849], [8.621, 4.591, -9.686], [4.02, 4.934, -9.74], [8.261, 10.728, -9.432], [6.533, 7.75, -7.779], [6.48, 1.686, -7.656], [4.439, 12.269, -7.604], [2.213, 7.799, -7.696], [8.698, 6.231, -7.576], [2.179, 1.471, -7.58], [8.597, 0.131, -7.428], [4.356, 6.284, -7.42], [0.0, 10.731, -5.42], [0.0, 4.599, -5.42], [4.336, 10.731, -5.42], [4.336, 4.599, -5.42], [2.168, 3.066, -5.42], [2.168, 9.198, -5.42], [6.504, 3.066, -5.42], [6.504, 9.198, -5.42], [2.168, 1.533, -3.252], [2.168, 7.665, -3.252], [6.504, 1.533, -3.252], [6.504, 7.665, -3.252], [4.336, 6.132, -3.252], [4.336, 0.0, -3.252], [0.0, 6.132, -3.252], [0.0, 0.0, -3.252], [4.336, 4.599, -1.084], [4.336, 10.731, -1.084], [0.0, 4.599, -1.084], [0.0, 10.731, -1.084], [6.504, 9.198, -1.084], [6.504, 3.066, -1.084], [2.168, 9.198, -1.084], [2.168, 3.066, -1.084], [6.504, 7.665, 1.084], [6.504, 1.533, 1.084], [2.168, 7.665, 1.084], [2.168, 1.533, 1.084], [0.0, 0.0, 1.084], [0.0, 6.132, 1.084], [4.336, 0.0, 1.084], [4.336, 6.132, 1.084], [0.0, 10.731, 3.252], [0.0, 4.599, 3.252], [4.336, 10.731, 3.252], [4.336, 4.599, 3.252], [2.168, 3.066, 3.252], [2.168, 9.198, 3.252], [6.504, 3.066, 3.252], [6.504, 9.198, 3.252], [2.168, 1.533, 5.42], [2.168, 7.665, 5.42], [6.504, 1.533, 5.42], [6.504, 7.665, 5.42], [4.336, 6.132, 5.42], [4.336, 0.0, 5.42], [0.0, 6.132, 5.42], [0.0, 0.0, 5.42], [6.451, 3.069, 7.458], [4.287, 4.547, 7.516], [0.036, 10.695, 7.541], [8.585, 4.585, 7.557], [4.383, 10.732, 7.575], [2.087, 3.07, 7.61], [6.53, 9.091, 7.757], [2.249, 9.13, 7.808], [6.372, 1.594, 9.615], [8.609, 0.077, 9.66], [6.744, 7.572, 9.736], [4.175, 12.125, 9.858], [2.148, 1.639, 9.846], [8.056, 5.371, 10.094], [5.125, 5.482, 10.189], [2.027, 6.152, 10.248], [2.376, 8.672, 10.312], [8.527, 9.253, 10.654], [4.872, 8.768, 10.656], [6.668, 3.569, 11.371], [4.023, 10.728, 11.898], [8.409, 1.875, 12.1], [8.408, 11.504, 12.083], [2.161, 2.496, 12.406], [4.661, 2.773, 12.663], [4.621, 6.278, 12.741], [6.014, 12.244, 12.796], [2.566, 8.548, 12.752], [2.122, 12.152, 12.992], [1.708, 5.034, 13.027], [7.693, 8.085, 13.28], [5.158, 8.626, 13.352], [7.47, 5.043, 13.438], [6.831, 2.352, 14.06], [2.92, 6.774, 14.518], [3.117, 10.092, 14.646], [8.492, 10.951, 14.663], [3.423, 2.548, 14.803], [0.697, 2.41, 14.847], [5.941, 10.748, 14.953], [5.786, 6.406, 15.054], [1.746, 0.191, 15.642], [1.783, 4.575, 15.825], [7.607, 8.674, 15.89], [7.562, 4.439, 16.019], [4.541, 0.474, 16.0], [7.503, 0.618, 16.069], [4.448, 4.522, 16.026], [4.838, 8.632, 16.083], [1.589, 8.494, 16.1], [3.626, 6.623, 17.288], [0.45, 10.71, 17.33], [0.42, 6.476, 17.34], [0.488, 2.492, 17.345], [3.586, 10.662, 17.387], [3.625, 2.55, 17.497], [6.406, 2.568, 17.528], [6.457, 6.523, 17.573], [6.478, 10.699, 17.586], [5.004, 4.59, 18.684], [5.021, 8.634, 18.648], [5.021, 0.448, 18.699], [7.75, 4.505, 18.738], [7.746, 8.614, 18.67], [7.765, 0.482, 18.741], [2.021, 4.554, 18.697], [2.055, 8.646, 18.709], [2.01, 0.462, 18.662], [6.354, 6.594, 20.114], [6.358, 10.673, 20.111], [6.345, 2.505, 20.099], [0.651, 6.592, 20.088], [0.651, 10.671, 20.096], [0.662, 2.5, 20.116], [3.414, 6.606, 20.082], [3.411, 10.672, 20.114], [3.403, 2.506, 20.127], [2.029, 8.628, 21.46], [2.031, 0.454, 21.376], [2.037, 4.557, 21.421], [4.846, 8.635, 21.472], [4.834, 0.459, 21.449], [4.845, 4.554, 21.476], [7.876, 8.634, 21.442], [7.891, 0.464, 21.468], [7.875, 4.541, 21.499], [0.642, 6.581, 22.726], [0.646, 10.668, 22.751], [0.649, 2.508, 22.771], [3.412, 6.596, 22.769], [3.42, 10.661, 22.797], [3.419, 2.508, 22.777], [6.366, 6.593, 22.869], [6.384, 10.663, 22.862], [6.372, 2.53, 22.864], [1.996, 8.664, 24.135], [2.022, 0.436, 24.084], [2.023, 4.513, 24.134], [5.012, 8.649, 24.281], [4.992, 0.457, 24.158], [4.989, 4.572, 24.279], [7.74, 8.613, 24.268], [7.786, 0.469, 24.214], [7.72, 4.534, 24.314]]}, "structure_relaxed_in_r2scan": {"lattice_angstrom": [[8.672, 0.0, 0.0], [0.0, 12.264, 0.0], [-1.056, 0.713, 42.906]], "species": ["Ti", "Ti", "Ti", "Pt", "Pt", "Pt", "Pt", "Pt", "Pt", "Ga", "Ga", "Sb", "Pt", "Pt", "Pt", "Pt", "Pt", "Sb", "Ga", "Pt", "Pt", "Ga", "Pt", "Pt", "Ga", "Ga", "Pt", "Pt", "Ga", "Sb", "Ga", "Pt", "Ga", "Ga", "Pt", "Pt", "Pt", "Pt", "Sb", "Sb", "Sb", "Ga", "Sb", "Pt", "Pt", "Ga", "Ga", "Sb", "Ga", "Sb", "Sb", "Sb", "Sb", "Sb", "Ga", "Sb", "Ga", "Sb", "Ga", "Ga", "Sb", "Sb", "Sb", "Sb", "Ga", "Ga", "Ga", "Ga", "Sb", "Sb", "Sb", "Sb", "Ga", "Ga", "Ga", "Ga", "Sb", "Sb", "Sb", "Sb", "Ga", "Ga", "Ga", "Ga", "Sb", "Sb", "Sb", "Sb", "Ga", "Ga", "Ga", "Ga", "Sb", "Sb", "Sb", "Sb", "Ga", "Ga", "Ga", "Ga", "Sb", "Sb", "Sb", "Sb", "Ga", "Ga", "Ga", "Ga", "Ga", "Sb", "Sb", "Sb", "Sb", "Ga", "Ga", "Ga", "Sb", "Ga", "Pt", "Ga", "Sb", "Ga", "Sb", "Sb", "Pt", "Sb", "Ga", "Pt", "Pt", "Ga", "Pt", "Pt", "Ga", "Ga", "Sb", "Ga", "Sb", "Sb", "Sb", "Pt", "Sb", "Pt", "Pt", "Pt", "Ga", "Pt", "Ga", "Pt", "Pt", "Pt", "Pt", "Pt", "Pt", "Sb", "Pt", "Ga", "Ga", "Sb", "Pt", "Pt", "Pt", "Pt", "Pt", "Pt", "Ti", "Ti", "Ti", "Pt", "Pt", "Pt", "Pt", "Pt", "Pt", "Pt", "Pt", "Pt", "Pt", "Pt", "Pt", "Pt", "Pt", "Pt", "Pt", "Pt", "Pt", "Ti", "Ti", "Ti", "Pt", "Pt", "Pt", "Pt", "Pt", "Pt", "Pt", "Pt", "Pt", "Pt", "Pt", "Pt", "Pt", "Pt", "Pt", "Pt", "Pt", "Pt", "Pt", "Pt", "Pt", "Pt", "Pt", "Pt"], "cartesian_positions_angstrom": [[7.489, 1.716, -17.52], [7.474, 10.111, -17.545], [7.528, 5.915, -17.515], [1.5, 9.942, -17.441], [1.627, 1.829, -17.436], [4.604, 1.738, -17.428], [1.531, 5.882, -17.548], [4.493, 5.871, -17.429], [4.562, 10.072, -17.315], [3.094, 12.122, -16.336], [5.469, 3.878, -16.149], [5.552, 7.897, -16.12], [6.197, 11.94, -16.053], [2.831, 7.808, -16.036], [7.984, 3.844, -15.869], [2.891, 3.987, -16.015], [0.362, 11.994, -15.941], [0.523, 8.865, -15.184], [1.127, 5.729, -15.11], [1.258, 2.174, -14.774], [4.846, 1.767, -14.709], [7.43, 1.435, -14.694], [7.576, 6.766, -14.754], [4.137, 11.128, -14.262], [6.658, 10.622, -14.049], [1.906, 12.181, -13.869], [6.254, 4.531, -13.732], [3.347, 6.044, -13.993], [3.505, 8.749, -13.87], [3.489, 3.509, -13.399], [8.643, 3.523, -13.09], [0.25, 10.507, -13.104], [5.582, 6.847, -13.017], [4.523, 0.466, -12.468], [6.481, 2.094, -12.396], [8.405, 5.799, -12.045], [5.387, 9.335, -12.299], [1.826, 1.923, -12.076], [7.817, 8.433, -11.577], [8.325, 0.456, -11.605], [2.251, 6.443, -11.668], [6.303, 4.459, -11.175], [2.035, 10.594, -10.943], [5.686, 7.087, -10.525], [3.479, 0.529, -10.274], [5.37, 2.178, -10.119], [3.504, 8.381, -10.153], [5.122, 10.691, -9.84], [2.08, 2.839, -9.823], [8.591, 4.505, -9.644], [3.995, 4.954, -9.74], [8.249, 10.782, -9.457], [6.518, 7.734, -7.789], [6.44, 1.661, -7.646], [4.399, 12.251, -7.603], [2.201, 7.785, -7.682], [8.689, 6.211, -7.587], [2.165, 1.476, -7.559], [8.585, 0.14, -7.418], [4.348, 6.284, -7.407], [0.0, 10.731, -5.42], [0.0, 4.599, -5.42], [4.336, 10.731, -5.42], [4.336, 4.599, -5.42], [2.168, 3.066, -5.42], [2.168, 9.198, -5.42], [6.504, 3.066, -5.42], [6.504, 9.198, -5.42], [2.168, 1.533, -3.252], [2.168, 7.665, -3.252], [6.504, 1.533, -3.252], [6.504, 7.665, -3.252], [4.336, 6.132, -3.252], [4.336, 0.0, -3.252], [0.0, 6.132, -3.252], [0.0, 0.0, -3.252], [4.336, 4.599, -1.084], [4.336, 10.731, -1.084], [0.0, 4.599, -1.084], [0.0, 10.731, -1.084], [6.504, 9.198, -1.084], [6.504, 3.066, -1.084], [2.168, 9.198, -1.084], [2.168, 3.066, -1.084], [6.504, 7.665, 1.084], [6.504, 1.533, 1.084], [2.168, 7.665, 1.084], [2.168, 1.533, 1.084], [0.0, 0.0, 1.084], [0.0, 6.132, 1.084], [4.336, 0.0, 1.084], [4.336, 6.132, 1.084], [0.0, 10.731, 3.252], [0.0, 4.599, 3.252], [4.336, 10.731, 3.252], [4.336, 4.599, 3.252], [2.168, 3.066, 3.252], [2.168, 9.198, 3.252], [6.504, 3.066, 3.252], [6.504, 9.198, 3.252], [2.168, 1.533, 5.42], [2.168, 7.665, 5.42], [6.504, 1.533, 5.42], [6.504, 7.665, 5.42], [4.336, 6.132, 5.42], [4.336, 0.0, 5.42], [0.0, 6.132, 5.42], [0.0, 0.0, 5.42], [6.455, 3.06, 7.46], [4.284, 4.511, 7.484], [0.049, 10.697, 7.539], [8.582, 4.569, 7.538], [4.39, 10.732, 7.581], [2.072, 3.039, 7.626], [6.542, 9.11, 7.728], [2.265, 9.09, 7.816], [6.374, 1.602, 9.597], [8.611, 0.062, 9.667], [6.738, 7.628, 9.727], [4.213, 12.11, 9.884], [2.166, 1.611, 9.85], [8.0, 5.411, 10.038], [5.065, 5.541, 10.14], [1.995, 6.144, 10.306], [2.362, 8.661, 10.329], [8.518, 9.287, 10.715], [4.842, 8.766, 10.7], [6.631, 3.613, 11.357], [4.066, 10.752, 11.95], [8.383, 1.884, 12.077], [8.426, 11.528, 12.098], [2.134, 2.483, 12.412], [4.641, 2.814, 12.692], [4.648, 6.212, 12.799], [6.037, 12.215, 12.836], [2.532, 8.54, 12.788], [2.124, 12.135, 13.03], [1.675, 5.02, 13.104], [7.691, 8.058, 13.282], [5.143, 8.595, 13.372], [7.441, 5.029, 13.453], [6.838, 2.33, 14.06], [2.948, 6.75, 14.55], [3.118, 10.101, 14.656], [8.444, 10.943, 14.655], [3.41, 2.542, 14.828], [0.688, 2.39, 14.837], [5.882, 10.743, 14.998], [5.779, 6.415, 15.111], [1.746, 0.192, 15.664], [1.749, 4.537, 15.84], [7.622, 8.645, 15.893], [7.509, 4.427, 16.044], [4.549, 0.49, 16.05], [7.496, 0.611, 16.064], [4.411, 4.534, 16.079], [4.853, 8.615, 16.134], [1.594, 8.49, 16.102], [3.648, 6.637, 17.347], [0.43, 10.694, 17.304], [0.421, 6.475, 17.32], [0.458, 2.483, 17.332], [3.623, 10.644, 17.393], [3.626, 2.55, 17.524], [6.41, 2.554, 17.587], [6.478, 6.521, 17.601], [6.493, 10.683, 17.605], [5.009, 4.59, 18.696], [5.047, 8.637, 18.685], [5.025, 0.436, 18.712], [7.753, 4.503, 18.736], [7.761, 8.614, 18.66], [7.771, 0.483, 18.737], [2.036, 4.551, 18.7], [2.076, 8.651, 18.694], [2.019, 0.463, 18.662], [6.37, 6.595, 20.12], [6.362, 10.674, 20.116], [6.333, 2.496, 20.116], [0.67, 6.581, 20.073], [0.67, 10.68, 20.068], [0.679, 2.501, 20.098], [3.412, 6.605, 20.093], [3.403, 10.676, 20.12], [3.401, 2.52, 20.143], [2.028, 8.637, 21.443], [2.036, 0.456, 21.352], [2.033, 4.553, 21.405], [4.837, 8.633, 21.468], [4.81, 0.46, 21.451], [4.842, 4.556, 21.48], [7.905, 8.637, 21.407], [7.914, 0.461, 21.462], [7.894, 4.533, 21.482], [0.654, 6.589, 22.699], [0.651, 10.675, 22.718], [0.664, 2.504, 22.752], [3.405, 6.591, 22.748], [3.416, 10.66, 22.78], [3.427, 2.506, 22.778], [6.383, 6.587, 22.863], [6.405, 10.664, 22.857], [6.387, 2.537, 22.87], [1.98, 8.669, 24.084], [2.034, 0.424, 24.057], [2.031, 4.513, 24.102], [5.016, 8.652, 24.229], [5.005, 0.467, 24.172], [4.984, 4.586, 24.271], [7.753, 8.61, 24.221], [7.798, 0.483, 24.218], [7.726, 4.531, 24.32]]}}, {"contact_face": "(101)", "contact_strains_percent": [-2.1, -6.0], "area_angstrom2": 106.4, "formula": "Ga57Pt89Sb56Ti10", "electron_barrier_eV": 0.52, "hole_barrier_eV": 0.02, "interface_energy_J_per_m2": -0.48, "k_mesh": [4, 2, 1], "largest_force_eV_per_angstrom": 0.088, "relaxation_settled": true, "thickest_mixed_layer_angstrom": 6.4, "contact_atoms": 99, "contact_atoms_over_3.6_angstrom_from_the_semiconductors": 40, "structure_from_the_learned_potential": {"lattice_angstrom": [[-8.672, 0.0, 0.0], [-4.336, -12.264, 0.0], [-0.903, 4.81, 43.083]], "species": ["Ti", "Ti", "Pt", "Ti", "Pt", "Pt", "Pt", "Pt", "Pt", "Pt", "Pt", "Pt", "Pt", "Pt", "Pt", "Pt", "Pt", "Ga", "Sb", "Pt", "Sb", "Ga", "Ga", "Pt", "Ga", "Ga", "Ga", "Ti", "Pt", "Pt", "Sb", "Pt", "Pt", "Sb", "Pt", "Sb", "Pt", "Ga", "Sb", "Sb", "Pt", "Ga", "Sb", "Pt", "Sb", "Sb", "Ga", "Ga", "Ga", "Ga", "Sb", "Sb", "Sb", "Sb", "Ga", "Ga", "Sb", "Ga", "Ga", "Sb", "Sb", "Sb", "Sb", "Sb", "Ga", "Ga", "Ga", "Ga", "Sb", "Sb", "Sb", "Sb", "Ga", "Ga", "Ga", "Ga", "Sb", "Sb", "Sb", "Sb", "Ga", "Ga", "Ga", "Ga", "Sb", "Sb", "Sb", "Sb", "Ga", "Ga", "Ga", "Ga", "Sb", "Sb", "Sb", "Sb", "Ga", "Ga", "Ga", "Ga", "Sb", "Sb", "Sb", "Sb", "Ga", "Ga", "Ga", "Ga", "Sb", "Sb", "Ga", "Sb", "Ga", "Sb", "Ga", "Ga", "Ga", "Ga", "Sb", "Sb", "Sb", "Ga", "Pt", "Sb", "Ga", "Sb", "Sb", "Pt", "Pt", "Pt", "Ga", "Pt", "Ga", "Pt", "Pt", "Pt", "Sb", "Ga", "Pt", "Pt", "Sb", "Pt", "Ga", "Ga", "Sb", "Sb", "Pt", "Ga", "Sb", "Ga", "Pt", "Pt", "Pt", "Pt", "Pt", "Ga", "Sb", "Ga", "Pt", "Pt", "Pt", "Pt", "Pt", "Pt", "Ti", "Ti", "Ti", "Pt", "Pt", "Pt", "Pt", "Pt", "Pt", "Pt", "Pt", "Pt", "Pt", "Pt", "Pt", "Pt", "Pt", "Pt", "Pt", "Pt", "Pt", "Ti", "Ti", "Ti", "Pt", "Pt", "Pt", "Pt", "Pt", "Pt", "Pt", "Pt", "Pt", "Pt", "Pt", "Pt", "Pt", "Pt", "Pt", "Pt", "Pt", "Pt", "Pt", "Pt", "Pt", "Pt", "Pt", "Pt"], "cartesian_positions_angstrom": [[-5.043, -4.182, -18.259], [-9.342, -8.283, -18.236], [-9.352, -2.742, -18.14], [-0.639, -0.063, -18.068], [-4.994, -9.566, -18.118], [-9.315, -10.885, -18.096], [-4.903, -1.503, -17.995], [-4.963, -6.774, -17.952], [-9.349, -5.64, -17.881], [-6.877, -11.009, -16.77], [-2.873, -4.362, -16.751], [-6.906, -2.71, -16.674], [-11.293, -12.169, -16.681], [-11.329, -7.354, -16.643], [-6.98, -8.155, -16.646], [-6.865, -5.421, -16.573], [-2.45, -1.6, -16.376], [-4.432, -0.139, -15.968], [-3.683, -9.838, -15.931], [-9.55, -9.521, -15.687], [-9.124, -3.706, -15.69], [-9.017, -6.998, -15.636], [-4.976, -3.865, -15.449], [-5.063, -12.091, -14.916], [-7.112, -9.723, -14.685], [-7.365, -1.307, -14.642], [-2.744, -5.828, -14.657], [-6.431, -6.542, -14.426], [-4.154, -7.906, -14.125], [-9.94, -11.771, -13.991], [-2.618, -1.511, -13.72], [-8.842, -5.438, -13.621], [-5.222, -2.231, -13.541], [-10.439, -8.94, -13.225], [-4.645, -5.0, -13.173], [-4.495, -11.093, -12.546], [-6.396, -9.156, -12.403], [-8.323, -7.468, -12.291], [-2.206, -4.106, -12.304], [-6.94, -3.956, -12.277], [-7.427, -1.136, -12.169], [-4.87, -7.108, -11.887], [-8.185, -11.452, -11.973], [-10.763, -10.875, -11.511], [-4.409, -1.457, -9.917], [-8.685, -1.435, -9.853], [-6.532, -9.158, -9.823], [-2.198, -2.96, -9.841], [-6.588, -3.042, -9.752], [-10.742, -9.307, -9.678], [-8.695, -7.639, -9.648], [-4.261, -7.797, -9.473], [-6.538, -10.748, -7.644], [-2.161, -4.513, -7.643], [-4.32, -0.083, -7.635], [-4.346, -12.234, -7.606], [-6.49, -4.585, -7.589], [-8.684, -6.065, -7.552], [-4.302, -6.054, -7.526], [-10.804, -10.802, -7.515], [-8.672, -7.665, -5.42], [-4.336, -7.665, -5.42], [-4.336, -1.533, -5.42], [-8.672, -1.533, -5.42], [-6.504, -3.066, -5.42], [-2.168, -3.066, -5.42], [-6.504, -9.198, -5.42], [-10.84, -9.198, -5.42], [-6.504, -4.599, -3.252], [-2.168, -4.599, -3.252], [-6.504, -10.731, -3.252], [-10.84, -10.731, -3.252], [-4.336, 0.0, -3.252], [0.0, 0.0, -3.252], [-4.336, -6.132, -3.252], [-8.672, -6.132, -3.252], [-4.336, -1.533, -1.084], [-8.672, -1.533, -1.084], [-4.336, -7.665, -1.084], [-8.672, -7.665, -1.084], [-6.504, -9.198, -1.084], [-10.84, -9.198, -1.084], [-2.168, -3.066, -1.084], [-6.504, -3.066, -1.084], [-6.504, -10.731, 1.084], [-10.84, -10.731, 1.084], [-2.168, -4.599, 1.084], [-6.504, -4.599, 1.084], [-4.336, -6.132, 1.084], [-8.672, -6.132, 1.084], [0.0, 0.0, 1.084], [-4.336, 0.0, 1.084], [-4.336, -7.665, 3.252], [-8.672, -7.665, 3.252], [-8.672, -1.533, 3.252], [-4.336, -1.533, 3.252], [-2.168, -3.066, 3.252], [-6.504, -3.066, 3.252], [-10.84, -9.198, 3.252], [-6.504, -9.198, 3.252], [-2.168, -4.599, 5.42], [-6.504, -4.599, 5.42], [-10.84, -10.731, 5.42], [-6.504, -10.731, 5.42], [0.0, 0.0, 5.42], [-4.336, 0.0, 5.42], [-8.672, -6.132, 5.42], [-4.336, -6.132, 5.42], [-4.383, -7.806, 7.438], [-4.399, -1.461, 7.514], [-2.205, -2.972, 7.539], [-8.65, -7.642, 7.61], [-10.822, -9.197, 7.606], [-8.62, -1.6, 7.646], [-6.574, -9.298, 7.658], [-6.398, -3.208, 7.796], [-4.454, -6.339, 9.544], [-8.896, -12.114, 9.622], [-2.948, -4.145, 9.833], [-11.135, -10.548, 9.896], [-6.589, -10.802, 9.91], [-0.089, -0.154, 9.916], [-5.802, -4.137, 10.029], [-7.701, -6.058, 10.054], [-7.946, -3.315, 11.018], [-5.431, -1.748, 11.318], [-9.704, -7.923, 11.394], [-5.679, -6.932, 11.534], [-9.774, -5.01, 11.633], [-3.687, -8.779, 11.592], [-1.638, -2.457, 12.083], [-8.06, -1.113, 12.113], [-3.288, -6.318, 12.356], [-6.458, -9.756, 12.308], [-7.045, -4.86, 12.839], [-10.951, -10.872, 12.832], [-8.397, -11.496, 13.091], [-4.714, -11.273, 13.199], [-3.659, -1.835, 13.29], [-8.78, -8.813, 13.73], [-4.642, -4.225, 13.786], [-5.112, -8.146, 13.96], [-11.278, -8.602, 13.944], [-9.866, -4.978, 14.104], [-7.514, -2.71, 14.376], [-7.23, -6.742, 14.649], [-3.285, -6.389, 15.058], [-6.79, -10.084, 15.081], [-1.808, -1.35, 15.114], [-10.93, -11.648, 15.174], [-4.192, -0.051, 15.673], [-4.783, -11.488, 15.792], [-5.34, -2.557, 15.851], [-9.437, -6.344, 16.147], [-9.388, -3.52, 16.107], [-4.678, -8.818, 16.267], [-9.272, -9.011, 16.336], [-4.981, -5.026, 16.454], [-11.412, -10.153, 17.279], [-7.005, -6.087, 17.31], [-2.707, -4.853, 17.422], [-7.04, -0.726, 17.236], [-6.927, -8.97, 17.486], [-2.79, -2.003, 17.383], [-7.108, -3.4, 17.579], [-6.987, -11.577, 17.67], [-2.703, -7.419, 17.74], [-9.0, -7.481, 18.744], [-4.752, -3.401, 18.595], [-4.668, -11.603, 18.642], [-9.008, -4.751, 18.683], [-4.714, -0.631, 18.552], [-4.623, -8.844, 18.781], [-4.695, -6.171, 18.754], [-9.039, -2.045, 18.554], [-9.019, -10.254, 18.766], [-2.353, -6.157, 20.028], [-6.709, -2.048, 19.876], [-6.671, -10.268, 20.019], [-10.986, -8.826, 20.05], [-6.688, -4.734, 19.962], [-2.382, -0.663, 19.938], [-6.6, -7.509, 20.09], [-2.33, -3.396, 19.962], [-10.952, -11.587, 20.032], [-4.264, -7.486, 21.362], [-8.659, -3.39, 21.167], [-8.644, -11.607, 21.305], [-4.331, -1.987, 21.199], [-4.287, -10.168, 21.271], [-8.616, -6.073, 21.246], [-4.312, -4.79, 21.251], [-8.648, -0.737, 21.195], [-8.602, -8.907, 21.313], [-10.598, -7.48, 22.519], [-6.339, -3.396, 22.412], [-6.303, -11.609, 22.442], [-1.923, -4.722, 22.475], [-6.283, -0.682, 22.493], [-6.206, -8.832, 22.562], [-6.24, -6.158, 22.53], [-1.915, -2.069, 22.485], [-10.598, -10.264, 22.527], [-3.924, -6.146, 23.828], [-8.27, -2.078, 23.839], [-8.268, -10.294, 23.795], [-3.873, -8.828, 23.875], [-8.27, -4.76, 23.751], [-3.922, -0.71, 23.78], [-8.165, -7.545, 23.862], [-3.898, -3.405, 23.8], [-12.598, -11.627, 23.82]]}, "structure_relaxed_in_r2scan": {"lattice_angstrom": [[-8.672, 0.0, 0.0], [-4.336, -12.264, 0.0], [-0.898, 4.829, 43.083]], "species": ["Ti", "Ti", "Pt", "Ti", "Pt", "Pt", "Pt", "Pt", "Pt", "Pt", "Pt", "Pt", "Pt", "Pt", "Pt", "Pt", "Pt", "Ga", "Sb", "Pt", "Sb", "Ga", "Ga", "Pt", "Ga", "Ga", "Ga", "Ti", "Pt", "Pt", "Sb", "Pt", "Pt", "Sb", "Pt", "Sb", "Pt", "Ga", "Sb", "Sb", "Pt", "Ga", "Sb", "Pt", "Sb", "Sb", "Ga", "Ga", "Ga", "Ga", "Sb", "Sb", "Sb", "Sb", "Ga", "Ga", "Sb", "Ga", "Ga", "Sb", "Sb", "Sb", "Sb", "Sb", "Ga", "Ga", "Ga", "Ga", "Sb", "Sb", "Sb", "Sb", "Ga", "Ga", "Ga", "Ga", "Sb", "Sb", "Sb", "Sb", "Ga", "Ga", "Ga", "Ga", "Sb", "Sb", "Sb", "Sb", "Ga", "Ga", "Ga", "Ga", "Sb", "Sb", "Sb", "Sb", "Ga", "Ga", "Ga", "Ga", "Sb", "Sb", "Sb", "Sb", "Ga", "Ga", "Ga", "Ga", "Sb", "Sb", "Ga", "Sb", "Ga", "Sb", "Ga", "Ga", "Ga", "Ga", "Sb", "Sb", "Sb", "Ga", "Pt", "Sb", "Ga", "Sb", "Sb", "Pt", "Pt", "Pt", "Ga", "Pt", "Ga", "Pt", "Pt", "Pt", "Sb", "Ga", "Pt", "Pt", "Sb", "Pt", "Ga", "Ga", "Sb", "Sb", "Pt", "Ga", "Sb", "Ga", "Pt", "Pt", "Pt", "Pt", "Pt", "Ga", "Sb", "Ga", "Pt", "Pt", "Pt", "Pt", "Pt", "Pt", "Ti", "Ti", "Ti", "Pt", "Pt", "Pt", "Pt", "Pt", "Pt", "Pt", "Pt", "Pt", "Pt", "Pt", "Pt", "Pt", "Pt", "Pt", "Pt", "Pt", "Pt", "Ti", "Ti", "Ti", "Pt", "Pt", "Pt", "Pt", "Pt", "Pt", "Pt", "Pt", "Pt", "Pt", "Pt", "Pt", "Pt", "Pt", "Pt", "Pt", "Pt", "Pt", "Pt", "Pt", "Pt", "Pt", "Pt", "Pt"], "cartesian_positions_angstrom": [[-5.054, -4.187, -18.261], [-9.355, -8.305, -18.232], [-9.359, -2.744, -18.149], [-0.653, -0.09, -18.055], [-4.996, -9.578, -18.07], [-9.325, -10.89, -18.071], [-4.919, -1.509, -18.033], [-4.984, -6.784, -17.93], [-9.361, -5.638, -17.913], [-6.899, -11.019, -16.757], [-2.884, -4.383, -16.716], [-6.902, -2.671, -16.652], [-11.289, -12.13, -16.675], [-11.336, -7.338, -16.646], [-6.992, -8.154, -16.656], [-6.874, -5.394, -16.553], [-2.4, -1.642, -16.31], [-4.422, -0.199, -16.012], [-3.701, -9.814, -15.864], [-9.616, -9.537, -15.64], [-9.11, -3.711, -15.718], [-9.018, -7.01, -15.649], [-4.984, -3.862, -15.457], [-5.062, -12.074, -14.954], [-7.154, -9.697, -14.685], [-7.389, -1.281, -14.627], [-2.688, -5.828, -14.623], [-6.461, -6.568, -14.404], [-4.14, -7.826, -14.114], [-9.914, -11.843, -14.026], [-2.663, -1.489, -13.661], [-8.89, -5.431, -13.636], [-5.272, -2.284, -13.524], [-10.462, -8.893, -13.185], [-4.665, -5.051, -13.187], [-4.512, -11.092, -12.543], [-6.458, -9.223, -12.378], [-8.312, -7.452, -12.282], [-2.228, -4.088, -12.321], [-6.966, -3.996, -12.292], [-7.464, -1.144, -12.142], [-5.015, -7.174, -11.905], [-8.22, -11.455, -11.934], [-10.778, -10.868, -11.567], [-4.389, -1.487, -9.901], [-8.703, -1.48, -9.833], [-6.493, -9.149, -9.794], [-2.204, -2.999, -9.832], [-6.579, -3.056, -9.759], [-10.737, -9.303, -9.71], [-8.672, -7.632, -9.645], [-4.235, -7.749, -9.508], [-6.532, -10.749, -7.64], [-2.151, -4.518, -7.633], [-4.319, -0.081, -7.626], [-4.346, -12.245, -7.6], [-6.481, -4.589, -7.583], [-8.679, -6.064, -7.544], [-4.291, -6.055, -7.517], [-10.81, -10.8, -7.536], [-8.672, -7.665, -5.42], [-4.336, -7.665, -5.42], [-4.336, -1.533, -5.42], [-8.672, -1.533, -5.42], [-6.504, -3.066, -5.42], [-2.168, -3.066, -5.42], [-6.504, -9.198, -5.42], [-10.84, -9.198, -5.42], [-6.504, -4.599, -3.252], [-2.168, -4.599, -3.252], [-6.504, -10.731, -3.252], [-10.84, -10.731, -3.252], [-4.336, 0.0, -3.252], [0.0, 0.0, -3.252], [-4.336, -6.132, -3.252], [-8.672, -6.132, -3.252], [-4.336, -1.533, -1.084], [-8.672, -1.533, -1.084], [-4.336, -7.665, -1.084], [-8.672, -7.665, -1.084], [-6.504, -9.198, -1.084], [-10.84, -9.198, -1.084], [-2.168, -3.066, -1.084], [-6.504, -3.066, -1.084], [-6.504, -10.731, 1.084], [-10.84, -10.731, 1.084], [-2.168, -4.599, 1.084], [-6.504, -4.599, 1.084], [-4.336, -6.132, 1.084], [-8.672, -6.132, 1.084], [0.0, 0.0, 1.084], [-4.336, 0.0, 1.084], [-4.336, -7.665, 3.252], [-8.672, -7.665, 3.252], [-8.672, -1.533, 3.252], [-4.336, -1.533, 3.252], [-2.168, -3.066, 3.252], [-6.504, -3.066, 3.252], [-10.84, -9.198, 3.252], [-6.504, -9.198, 3.252], [-2.168, -4.599, 5.42], [-6.504, -4.599, 5.42], [-10.84, -10.731, 5.42], [-6.504, -10.731, 5.42], [0.0, 0.0, 5.42], [-4.336, 0.0, 5.42], [-8.672, -6.132, 5.42], [-4.336, -6.132, 5.42], [-4.39, -7.795, 7.452], [-4.391, -1.461, 7.515], [-2.191, -2.97, 7.531], [-8.644, -7.637, 7.613], [-10.818, -9.181, 7.607], [-8.596, -1.61, 7.633], [-6.578, -9.314, 7.675], [-6.394, -3.224, 7.802], [-4.452, -6.283, 9.531], [-8.91, -12.106, 9.619], [-2.925, -4.108, 9.848], [-11.154, -10.563, 9.867], [-6.598, -10.823, 9.919], [-0.094, -0.167, 9.897], [-5.781, -4.115, 10.063], [-7.697, -6.034, 10.051], [-7.933, -3.316, 11.051], [-5.445, -1.691, 11.33], [-9.698, -7.891, 11.384], [-5.666, -6.937, 11.506], [-9.751, -5.009, 11.644], [-3.674, -8.802, 11.562], [-1.61, -2.445, 12.058], [-8.07, -1.109, 12.1], [-3.296, -6.324, 12.327], [-6.422, -9.709, 12.288], [-7.013, -4.86, 12.834], [-10.944, -10.92, 12.792], [-8.39, -11.464, 13.227], [-4.72, -11.26, 13.154], [-3.624, -1.815, 13.261], [-8.804, -8.808, 13.725], [-4.623, -4.208, 13.732], [-5.091, -8.097, 13.962], [-11.28, -8.603, 13.867], [-9.9, -4.963, 14.111], [-7.503, -2.726, 14.398], [-7.228, -6.718, 14.669], [-3.257, -6.37, 15.065], [-6.677, -9.921, 14.989], [-1.871, -1.315, 15.144], [-10.964, -11.655, 15.134], [-4.329, -0.172, 15.777], [-4.82, -11.474, 15.742], [-5.326, -2.661, 15.856], [-9.423, -6.29, 16.192], [-9.396, -3.5, 16.102], [-4.606, -8.766, 16.248], [-9.314, -8.954, 16.311], [-4.968, -5.069, 16.462], [-11.414, -10.198, 17.251], [-6.985, -6.13, 17.342], [-2.7, -4.869, 17.456], [-7.028, -0.765, 17.189], [-6.948, -9.008, 17.386], [-2.788, -2.046, 17.41], [-7.085, -3.429, 17.6], [-6.993, -11.605, 17.652], [-2.684, -7.433, 17.767], [-8.986, -7.494, 18.768], [-4.744, -3.422, 18.629], [-4.676, -11.638, 18.571], [-8.995, -4.752, 18.705], [-4.71, -0.663, 18.57], [-4.64, -8.873, 18.734], [-4.687, -6.182, 18.771], [-9.024, -2.064, 18.53], [-9.014, -10.267, 18.732], [-2.344, -6.166, 20.04], [-6.71, -2.061, 19.88], [-6.661, -10.275, 19.983], [-10.993, -8.85, 20.035], [-6.687, -4.748, 19.982], [-2.364, -0.667, 19.926], [-6.582, -7.526, 20.093], [-2.308, -3.4, 19.989], [-10.96, -11.6, 20.012], [-4.255, -7.498, 21.366], [-8.641, -3.388, 21.229], [-8.649, -11.608, 21.284], [-4.324, -1.983, 21.197], [-4.297, -10.178, 21.252], [-8.612, -6.083, 21.268], [-4.304, -4.796, 21.267], [-8.645, -0.741, 21.191], [-8.595, -8.92, 21.299], [-10.599, -7.483, 22.519], [-6.332, -3.399, 22.437], [-6.317, -11.617, 22.43], [-1.92, -4.724, 22.5], [-6.283, -0.683, 22.492], [-6.2, -8.838, 22.556], [-6.232, -6.16, 22.539], [-1.915, -2.062, 22.5], [-10.607, -10.266, 22.517], [-3.93, -6.139, 23.863], [-8.271, -2.08, 23.864], [-8.266, -10.292, 23.791], [-3.878, -8.817, 23.861], [-8.264, -4.755, 23.779], [-3.939, -0.698, 23.804], [-8.151, -7.542, 23.883], [-3.902, -3.389, 23.835], [-12.59, -11.632, 23.844]]}}], "notes_on_the_results": {"notes": ["in all of its cells the two crystals have mixed, so the interface isn't abrupt: the barrier there is that of the mixed layer found, and not of the contact's own crystal and face, and the interface energy includes the heat of that reaction, as far as this thin cell and short search let it go", "the search could add or remove atoms at the chemical potentials given, as if from a reservoir, and the interface energy includes what that gained; had the two crystals been their only source, with pure elements left over, the same cells would give −0.10 J/m², or less if those elements reacted in turn", "the calculated gap is 0.2 to 0.4 eV narrower than the measured one"]}, "run_times": ["structure search with the learned potential PET-MAD, 3 runs (199 to 212 atoms): 1,606 to 1,802 s each on 16 vCPUs (AMD EPYC).", "r²SCAN relaxation in our DFT code, 2 runs (212 atoms): 212 to 239 s each on 60 vCPUs (AMD EPYC).", "r²SCAN single point in our DFT code (212 atoms): 731 s on 60 vCPUs (AMD EPYC).", "r²SCAN single point in our DFT code (212 atoms): 214 s on 60 vCPUs (AMD EPYC)."]}